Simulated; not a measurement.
{"formula": "BaPdPtZn", "space_group": "R3m", "property": "orbital make-up of the electronic states", "method": {"name": "r²SCAN, with Löwdin's projections of the states", "program": "our DFT code", "known_error": "In our tests on 61 crystals, our DFT code and VASP agreed within 0.05 eV on a centre and 1 point on a share nine times in ten, but another choice of orbitals often changes a share by 10 to 60% of itself, and typically moves a centre by 0.1 eV, or by 0.3 for an early metal's d and 0.7 for a metal's p."}, "notes": ["Our DFT code projects the states on free atoms' orbitals, made orthogonal by Löwdin's method, and our own script averages over energy, so counts and shares are approximate.", "A shell's centre is the mean energy of the middle 80% of its filled states, over all its element's atoms, and its marks are the means around their 10% and 90% points. Its count includes its share of the bonds, so a formally empty shell has one too.", "In our tests against measurement (in arXiv:1505.05245 and arXiv:2007.11150), r²SCAN put the d states of Zn and Cd 1.6 to 3.2 eV too high.", "Energies are from the Fermi level, and states are counted down to −12 eV, or −17 for Ba 5p and Zn 3d. A shell may have gaps between its marks, so its centre is a mean and needn't be a level. Weight in a distant band can pull a mark far out, and the centre too.", "Densities of states are of both spins, and are converged to about 5%, except beside narrow peaks and in dips. Those at the Fermi level are averaged over about 0.1 eV, so beside a steep edge they take in its tail.", "The empty d shell of Ba is projected on for the shares, and not for the counts.", "The d shell of Ba is wide enough to take in part of the neighbours' states, so its weight at the Fermi level can be too high.", "These states are calculated without spin–orbit coupling, which would split Ba 5p and Pt 5d."], "caution": "Some of these results are doubtful; see the notes after them.", "structure": {"cell": {"a": 4.454, "c": 16.409}, "sites": [["Ba", "3a", 0, 0, 0], ["Pd", "3a", 0, 0, 0.1934], ["Pt", "3a", 0, 0, 0.8044], ["Zn", "3a", 0, 0, 0.4929]], "relaxed_in": "r²SCAN", "starting_structure": "a calculated one from the Alexandria database"}, "values": {"filled_shells": {"Ba 5p": {"electrons_per_atom": 6.0, "centre_eV": -13.58, "lower_mark_eV": -13.8, "upper_mark_eV": -13.3}, "Pd 4d": {"electrons_per_atom": 9.6, "centre_eV": -2.69, "lower_mark_eV": -4.3, "upper_mark_eV": -1.3}, "Pt 5d": {"electrons_per_atom": 9.4, "centre_eV": -2.78, "lower_mark_eV": -4.4, "upper_mark_eV": -1.3}, "Zn 3d": {"electrons_per_atom": 10.0, "centre_eV": -7.14, "lower_mark_eV": -7.3, "upper_mark_eV": -6.6}}, "states_at_the_fermi_level_per_eV_per_atom": 0.39, "mean_states_per_eV_per_atom_in_ranges_from_the_fermi_level": {"−1.5 to 0 eV": 0.75, "−0.3 to 0 eV": 0.43, "0 to 0.3 eV": 0.33, "0 to 1.5 eV": 0.42}, "shares_at_the_fermi_level_percent": {"Ba 5d": 29, "Pt 5d": 13, "Pd 4d": 11, "Zn 3d": 1, "the rest": 46}, "states_at_the_fermi_level_per_eV_per_atom_of_its_element": {"Ba 5d": 0.46, "Pd 4d": 0.18, "Pt 5d": 0.2, "Zn 3d": 0.013}}, "ground_state": {"method": "r²SCAN", "program": "our DFT code", "energy_above_hull_meV_per_atom": 71, "magnetic_order": "none"}, "notes_on_the_results": {"notes": ["Within 1.5 eV of the Fermi level the density of states, per eV and atom and averaged over about 0.1 eV, is highest (1.90) at −1.20 eV. It stays above half of that from −1.68 to −1.07 eV, which reaches beyond those 1.5 eV. Within 1.5 eV of the Fermi level it is lowest (0.32) at +0.25 eV.", "The rest of the states lies in shells that aren't named, such as most elements' outer s, or in no orbital, as between the atoms. At the Fermi level it is so large that the named shells are a poor description. Most metals' empty p shells aren't projected on, so their neighbours' counts and shares take in part of that weight."]}, "run_times": {"this_property": ["Our DFT code, r²SCAN single point with density of states, 2 runs (4 atoms, 10×10×10 k-mesh, 18×18×18 k-mesh for the density of states): 16 to 19 s each on 16 vCPUs (AMD EPYC).", "Of these, the runs added for the analysis of the shells (methods run: r²SCAN) used 5.1 vCPU-minutes.", "Of these, the runs added for the analysis of the Fermi level (methods run: r²SCAN) used 4.3 vCPU-minutes.", "A calculation may also rest on runs that weren't added for it."]}}